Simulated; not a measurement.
{"formula": "Au2GeS3", "space_group": "Cmc2_1", "property": "spin–orbit splittings at the band edges", "method": {"name": "r²SCAN with spin–orbit coupling", "program": "dft", "known_error": "In our tests on 11 semiconductors with no atom heavier than tellurium, r²SCAN's split-off energies were typically 5% under the measured ones (in Carrier and Wei, arXiv:cond-mat/0403409), while its gaps are usually too narrow, and its spin splittings have had only one test against measurement (Sakano et al., arXiv:1205.3005)."}, "notes": ["The bands, and so the gap, were made self-consistent with spin–orbit coupling, with no atom moved.", "Coordinates of k are in the reciprocal axes of the conventional cell."], "caution": "The crystal's structure or ground state is in some doubt; see the notes after the results.", "structure": {"cell": {"a": 11.521, "b": 7.906, "c": 6.072}, "sites": [["Au", "8b", 0.138, 0.0065, 0], ["Ge", "4a", 0, 0.3608, 0.334], ["S", "4a", 0, 0.376, 0.707], ["S", "8b", 0.1629, 0.2192, 0.2584]], "relaxed_in": "r²SCAN+rVV10", "starting_structure": "a calculated one from the Alexandria database"}, "values": {"r²SCAN_gap_without_the_coupling_eV": 1.08, "r²SCAN_gap_with_the_coupling_eV": 0.98, "valence_top_at": "Γ", "conduction_bottom_at": "near k = (1, 0.25, 0)", "valence_spin_splitting_meV": 0, "valence_spin_splitting_coefficient_α_eV_Å": "under 0.05", "conduction_spin_splitting_meV": 6}, "ground_state": {"method": "r²SCAN+rVV10", "program": "dft", "energy_above_hull_meV_per_atom": 49, "magnetic_order": "none"}, "notes_on_the_results": {"notes": ["Without the coupling, neither edge is a threefold level that lies clear of the other bands, so no split-off energy is given.", "Spins at the valence edge: the band's two branches lie within 1 meV of each other. Near Γ they have no splitting that is linear in k, or one with a coefficient under 0.05 eV Å. The fit gives about 0.018, which is too small to be resolved here.", "Spins at the conduction edge: the band's two branches lie 5.7 meV apart. The edge is a valley away from the k-points at which time reversal makes them meet, so it has no linear coefficient. Of such points the band comes nearest to the edge at the zone-boundary point k = (1, 0, 0), 300 meV higher, near which its branches part by 2αk, with α of 0.10 eV Å along [0 1 0], under 0.05 along [1 0 0], and next to nothing at right angles to both.", "The remaining notes are on the crystal's structure and ground state.", "Learned potentials relaxed some other structures of this formula and put them higher, and DFT didn't calculate them, so one may still be lower.", "At its size, the gap in r²SCAN+rVV10 is typically 20 to 40% too narrow, by our tests, and can be under half the real one."]}, "run_times": {"this_property": ["r²SCAN single point, 2 runs (12 atoms): 11 s (36 k-points) and 20 s (144 k-points) on 4 vCPUs (AMD EPYC).", "r²SCAN single point with band energies, 3 runs (12 atoms, 36 k-points): from 13 s (bands at 7 k-points) to 30 s (bands at 57 k-points) on 4 vCPUs (AMD EPYC), summing to 61 s.", "r²SCAN+SOC single point with band energies (12 atoms, 36 k-points, with a search for the band edges over many further k-points): 55 s on 16 vCPUs (AMD EPYC).", "Together these used 21 vCPU-minutes."]}}